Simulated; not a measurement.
{"formula": "Ga4As3N", "space_group": "P-43m", "property": "surface energy and work function", "of": {"face": "(1 1 1)", "terminations": ["3 Ga, with As3N at 0.69 Å beneath it as cut", "Ga, with As3N at 2.07 Å beneath it as cut"]}, "method": {"name": "r²SCAN on a slab", "program": "dft", "known_error": "In our r²SCAN tests, work functions were 0.2 eV too low on average and up to 0.7 (37 faces of 16 crystals), and five elements' mean surface energies within 21% of measurement; compounds' are untested."}, "notes": ["The surface stress is rough: in our test on one face of a metal, it went from 0.8 to 1.9 N/m with the mesh and the thickness.", "The cut breaks 12.0 Ga–As (2.42 Å) bonds per nm², for the two new faces together.", "The slab's two sides differ, so its energy and stress are their means, and any pair of numbers is in the order of the terminations.", "The slab is bare and stoichiometric. A learned potential (PET-OMat) chose its cut and starting positions, from which r²SCAN relaxed it, with its middle held. A reconstruction may have been missed, and no other thickness was tried."], "caution": "Some of these results are doubtful; see the notes after them.", "structure": {"cell": {"a": 5.374}, "sites": [["Ga", "4e", 0.2226, 0.2226, 0.2226], ["As", "3c", 0, 0.5, 0.5], ["N", "1a", 0, 0, 0]], "relaxed_in": "r²SCAN", "starting_structure": "an ordered model of a disordered alloy, made by putting other elements into a structure from the Materials Project or the Crystallography Open Database and relaxing it with the learned potential PET-OMat", "slab": {"atoms": 32, "thickness_A": 12.4, "surface_cell": {"a": 7.6, "b": 7.6, "gamma": 60.0}}}, "values": {"mean_surface_energy_J_per_m2": 0.9, "work_function_eV": [4.01, 5.45], "mean_tensile_surface_stress_averaged_over_directions_N_per_m": 2.4, "outer_atoms_move_out_from_slab_middle_A": [{"Ga": -0.48}, {"Ga": -0.27}]}, "ground_state": {"method": "r²SCAN", "program": "dft", "energy_above_hull_meV_per_atom": 221, "magnetic_order": "none"}, "notes_on_the_results": {"notes": ["The final run, on a finer mesh than the relaxation's, leaves forces of up to 0.08 eV/Å, so the moves are rough.", "Another cut of this face gives 0.91 J/m², as the mean of its two sides.", "The remaining notes are on the crystal's structure and ground state.", "The ground state's bands, in r²SCAN, touch or overlap only slightly, and that functional can close a real gap."]}, "run_times": {"this_property": ["The learned potential PET-OMat, first guess at the structure, which DFT may not use (8 atoms): 9 s on 4 vCPUs (AMD EPYC).", "The learned potential PET-OMat, screening and relaxations of candidate slabs, 3 runs (at most 112 atoms): from 64 s (1 face) to 4.4 min (9 faces) on 16 vCPUs, summing to 6.6 min.", "r²SCAN relaxation in a fixed cell (24 atoms, 35 k-points, cell with vacuum, 4 steps): 4 s on one H100 GPU.", "r²SCAN relaxation in a fixed cell, 3 runs (cell with vacuum): from 34 s (32 atoms, 25 k-points, 6 steps) to 3.2 min (64 atoms, 15 k-points, 7 steps) on 16 vCPUs (AMD EPYC), summing to 6.8 min.", "r²SCAN single point, 6 runs: from 24 s (32 atoms, 64 k-points, cell with vacuum) to 2.9 min (64 atoms, 40 k-points, cell with vacuum) on 16 vCPUs (AMD EPYC), summing to 9.1 min.", "r²SCAN single point, 2 runs (8 atoms): 70 s (1,344 k-points) and 1.7 min (1,584 k-points) on 4 vCPUs.", "r²SCAN single point with band energies, 2 runs (cell with vacuum): 76 s (24 atoms, 88 k-points, bands at 22 k-points) and 3.1 min (48 atoms, 66 k-points, bands at 18 k-points) on 16 vCPUs (AMD EPYC).", "Together these used 7.4 vCPU-hours and 4 s of an H100.", "These runs were for 4 cuts of its faces together."]}}